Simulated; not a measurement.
{"material": "Ti(0001) on V-ended V₃Si(001) (A15 structure)", "family": "metal films on silicides and a germanide", "design": {"metal": "Ti(0001)", "substrate": "V3Si(001):V"}, "interface": "Ti(0001) on V-ended V₃Si(001) (A15 structure)", "metal_structure": "hcp", "model": "A clean film on a clean face, at 0 K. It is strained to a common cell with at least six of its atoms to a layer, and never to a smaller one or a multiple of that, even where the two lattices match, so it usually meets the face at many different sites. The work of adhesion is the work to part them, or twice the metal's surface energy if that is less. The contact angle follows from it by the Young–Dupré equation.", "method": "r²SCAN+rVV10 with PAW at 450 eV, in the DFT code. The learned potential PET-MAD searched for the face's reconstruction and the film's placing, and DFT relaxed the lowest that it found, with the ceramic's lower half held and the film's outer layers rigid. There is no dipole correction. Each material's crystal and surface energy, and an insulator's band edges, were calculated once beforehand, and aren't among this design's timed runs.", "check_against_measurements": {"summary": "No measurement of wetting was found for these crystals, so the values are unchecked. On insulating oxides and halides, the same method's changes were 0.73 J/m² off, against 0.84 for predicting none.", "properties": {}}, "warnings": ["This face's ending names its highest atoms, or an ionic crystal's highest cation, which needn't make up its whole outer plane."], "work_of_adhesion_J_per_m2": 4.38, "work_to_part_J_per_m2": 4.38, "work_to_part_before_sides_relax_J_per_m2": 4.97, "work_to_part_by_PET_MAD_J_per_m2": 4.04, "given_back_as_sides_relax_J_per_m2": {"film": 0.45, "ceramic": 0.14}, "contact_angle_degrees": 35, "metal_surface_energy_J_per_m2": 2.4, "ceramic_surface_energy_mean_of_both_faces_J_per_m2": 2.97, "first_layer_above_highest_ceramic_atom_angstrom": 1.46, "first_layer_to_nearest_ceramic_atom": {"Ti–V": {"least_angstrom": 2.16, "mean_angstrom": 2.52, "film_atoms": 15, "film_atoms_near_the_least": 7, "near_means_within_angstrom": 0.35}, "Ti–Si": {"least_angstrom": 2.65, "mean_angstrom": 3.26, "film_atoms": 15, "film_atoms_near_the_least": 8, "near_means_within_angstrom": 0.35}}, "in_the_top_angstrom_of_a_cell_of_the_bare_face": "1 V", "area_angstrom2": 109.0, "film_principal_strains": [0.0084, -0.0297], "angle_as_laid_between_film_shortest_in_plane_bond_and_face_shortest_repeat_degrees": 12.5, "k_mesh": [3, 3, 1], "crystals": ["V₃Si is indexed in Pm-3n, with a = 4.668 Å, as DFT relaxed it. It started from the Crystallography Open Database's entry 2300555, which PET-MAD relaxed first."], "structure_relaxed_by_PET_MAD": {"cell_angstrom": [[4.668, 9.337, 0.0], [-9.337, 4.668, 0.0], [0.0, 0.0, 27.75]], "elements": ["V", "V", "V", "V", "V", "V", "V", "V", "V", "V", "Si", "Si", "Si", "Si", "Si", "V", "V", "V", "V", "V", "V", "V", "V", "V", "V", "V", "V", "V", "V", "V", "Si", "Si", "Si", "Si", "Si", "V", "V", "V", "V", "V", "V", "V", "V", "V", "V", "V", "V", "V", "V", "V", "Si", "Si", "Si", "Si", "Si", "V", "V", "V", "V", "V", "V", "V", "V", "V", "V", "V", "V", "V", "V", "V", "Si", "Si", "Si", "Si", "Si", "V", "V", "V", "V", "V", "Ti", "Ti", "Ti", "Ti", "Ti", "Ti", "Ti", "Ti", "Ti", "Ti", "Ti", "Ti", "Ti", "Ti", "Ti", "Ti", "Ti", "Ti", "Ti", "Ti", "Ti", "Ti", "Ti", "Ti", "Ti", "Ti", "Ti", "Ti", "Ti", "Ti", "Ti", "Ti", "Ti", "Ti", "Ti", "Ti", "Ti", "Ti", "Ti", "Ti", "Ti", "Ti", "Ti", "Ti", "Ti", "Ti", "Ti", "Ti", "Ti", "Ti", "Ti", "Ti", "Ti", "Ti", "Ti", "Ti", "Ti", "Ti", "Ti", "Ti"], "positions_angstrom": [[-2.335, 8.184, 5.627], [-7.003, 3.515, 5.627], [-7.003, 8.184, 5.627], [2.333, 8.184, 5.627], [-2.335, 3.515, 5.627], [-2.335, 5.821, 5.628], [-2.335, 10.489, 5.628], [-7.004, 5.821, 5.628], [2.333, 5.821, 5.628], [2.333, 10.489, 5.628], [-4.669, 4.668, 5.5], [-4.669, 9.337, 5.5], [4.667, 9.337, 5.5], [-0.001, 4.668, 5.5], [-0.001, 9.337, 5.5], [-4.67, 7.003, 6.493], [-4.67, 11.671, 6.493], [-0.001, 2.334, 6.493], [-0.001, 7.003, 6.493], [-0.001, 11.671, 6.493], [-3.498, 4.668, 7.821], [-3.498, 9.337, 7.821], [-8.166, 4.668, 7.821], [1.17, 4.668, 7.821], [1.17, 9.337, 7.821], [-1.171, 4.668, 7.821], [-1.171, 9.336, 7.821], [-5.84, 4.668, 7.821], [-5.84, 9.336, 7.821], [3.497, 9.336, 7.821], [-2.335, 7.002, 7.857], [-2.335, 11.671, 7.857], [-7.003, 7.002, 7.857], [2.334, 7.002, 7.857], [-2.335, 2.334, 7.857], [-4.668, 7.003, 8.978], [-4.668, 11.671, 8.978], [0.0, 2.334, 8.978], [0.0, 7.003, 8.978], [-4.668, 2.334, 8.978], [-2.329, 8.174, 10.154], [-7.01, 3.509, 10.151], [-7.008, 8.153, 10.184], [2.332, 8.163, 10.172], [-2.34, 3.509, 10.174], [-2.33, 5.843, 10.168], [-2.337, 10.487, 10.12], [-7.009, 5.829, 10.159], [2.331, 5.823, 10.166], [-2.337, 1.177, 10.184], [-4.675, 4.673, 10.136], [-4.676, 9.318, 10.156], [-0.004, -0.001, 10.168], [-0.009, 4.666, 10.175], [0.009, 9.349, 10.15], [-4.659, 7.004, 11.382], [-4.702, 11.656, 11.326], [-0.024, 2.332, 11.36], [0.032, 7.007, 11.325], [-4.66, 2.351, 11.356], [-3.511, 4.797, 12.4], [-3.536, 9.374, 12.459], [-8.18, 4.567, 12.566], [1.159, 4.566, 12.509], [1.209, 9.341, 12.521], [-1.162, 4.744, 12.606], [-1.097, 9.356, 12.448], [-5.84, 4.576, 12.432], [-5.863, 9.239, 12.538], [3.515, 9.406, 12.5], [-2.289, 7.091, 12.497], [-2.332, 11.628, 12.394], [-6.992, 6.902, 12.48], [2.343, 6.97, 12.52], [-2.405, 2.42, 12.532], [-4.53, 6.995, 13.716], [-4.665, 11.502, 13.519], [-0.073, 2.341, 13.566], [0.064, 7.081, 13.57], [-4.746, 2.193, 13.699], [-2.269, 9.009, 14.933], [-2.811, 11.936, 15.055], [-6.243, 12.781, 14.982], [-8.898, 13.542, 15.234], [-1.142, 14.147, 15.124], [-4.003, 14.547, 15.182], [-6.911, 15.412, 15.023], [-0.282, 11.448, 15.892], [0.381, 16.326, 15.898], [-2.306, 16.976, 15.017], [-4.929, 18.007, 15.335], [1.586, 13.34, 14.953], [-0.254, 18.945, 15.253], [-2.847, 19.739, 14.966], [-6.438, 20.293, 15.065], [-0.595, 9.653, 17.733], [-1.668, 12.673, 17.655], [-4.346, 13.11, 17.485], [-7.108, 13.827, 17.459], [0.366, 14.456, 17.628], [-2.332, 15.399, 17.462], [-5.163, 15.97, 17.409], [-7.829, 16.56, 17.661], [2.299, 16.97, 17.608], [-0.685, 17.683, 17.75], [-3.322, 18.233, 17.518], [-6.246, 18.86, 17.556], [-3.291, 10.356, 17.494], [-6.185, 11.08, 17.492], [-4.334, 20.842, 17.214], [-2.212, 9.212, 19.937], [-3.146, 12.014, 19.937], [-5.947, 12.636, 19.937], [-8.748, 13.258, 19.937], [-1.278, 14.192, 19.937], [-4.079, 14.815, 19.937], [-6.88, 15.437, 19.937], [-0.344, 11.391, 19.937], [0.589, 16.371, 19.937], [-2.212, 16.993, 19.937], [-5.013, 17.616, 19.937], [1.523, 13.57, 19.937], [-0.344, 19.172, 19.937], [-3.146, 19.794, 19.937], [-5.947, 20.417, 19.937], [-0.656, 9.731, 22.25], [-1.589, 12.532, 22.25], [-4.39, 13.155, 22.25], [-7.192, 13.777, 22.25], [0.278, 14.711, 22.25], [-2.523, 15.333, 22.25], [-5.324, 15.956, 22.25], [-8.125, 16.578, 22.25], [2.145, 16.889, 22.25], [-0.656, 17.512, 22.25], [-3.457, 18.134, 22.25], [-6.258, 18.757, 22.25], [-3.457, 10.354, 22.25], [-6.258, 10.976, 22.25], [-4.39, 20.935, 22.25]]}, "structure_relaxed_by_DFT": {"cell_angstrom": [[4.668, 9.337, 0.0], [-9.337, 4.668, 0.0], [0.0, 0.0, 27.75]], "elements": ["V", "V", "V", "V", "V", "V", "V", "V", "V", "V", "Si", "Si", "Si", "Si", "Si", "V", "V", "V", "V", "V", "V", "V", "V", "V", "V", "V", "V", "V", "V", "V", "Si", "Si", "Si", "Si", "Si", "V", "V", "V", "V", "V", "V", "V", "V", "V", "V", "V", "V", "V", "V", "V", "Si", "Si", "Si", "Si", "Si", "V", "V", "V", "V", "V", "V", "V", "V", "V", "V", "V", "V", "V", "V", "V", "Si", "Si", "Si", "Si", "Si", "V", "V", "V", "V", "V", "Ti", "Ti", "Ti", "Ti", "Ti", "Ti", "Ti", "Ti", "Ti", "Ti", "Ti", "Ti", "Ti", "Ti", "Ti", "Ti", "Ti", "Ti", "Ti", "Ti", "Ti", "Ti", "Ti", "Ti", "Ti", "Ti", "Ti", "Ti", "Ti", "Ti", "Ti", "Ti", "Ti", "Ti", "Ti", "Ti", "Ti", "Ti", "Ti", "Ti", "Ti", "Ti", "Ti", "Ti", "Ti", "Ti", "Ti", "Ti", "Ti", "Ti", "Ti", "Ti", "Ti", "Ti", "Ti", "Ti", "Ti", "Ti", "Ti", "Ti"], "positions_angstrom": [[-2.335, 8.184, 5.627], [-7.003, 3.515, 5.627], [-7.003, 8.184, 5.627], [2.333, 8.184, 5.627], [-2.335, 3.515, 5.627], [-2.335, 5.821, 5.628], [-2.335, 10.489, 5.628], [-7.004, 5.821, 5.628], [2.333, 5.821, 5.628], [2.333, 10.489, 5.628], [-4.669, 4.668, 5.5], [-4.669, 9.337, 5.5], [4.667, 9.337, 5.5], [-0.001, 4.668, 5.5], [-0.001, 9.337, 5.5], [-4.67, 7.003, 6.493], [-4.67, 11.671, 6.493], [-0.001, 2.334, 6.493], [-0.001, 7.003, 6.493], [-0.001, 11.671, 6.493], [-3.498, 4.668, 7.821], [-3.498, 9.337, 7.821], [-8.166, 4.668, 7.821], [1.17, 4.668, 7.821], [1.17, 9.337, 7.821], [-1.171, 4.668, 7.821], [-1.171, 9.336, 7.821], [-5.84, 4.668, 7.821], [-5.84, 9.336, 7.821], [3.497, 9.336, 7.821], [-2.335, 7.002, 7.857], [-2.335, 11.671, 7.857], [-7.003, 7.002, 7.857], [2.334, 7.002, 7.857], [-2.335, 2.334, 7.857], [-4.668, 7.003, 8.978], [-4.668, 11.671, 8.978], [0.0, 2.334, 8.978], [0.0, 7.003, 8.978], [-4.668, 2.334, 8.978], [-2.335, 8.167, 10.139], [-6.995, 3.508, 10.124], [-7.003, 8.147, 10.144], [2.336, 8.159, 10.14], [-2.336, 3.504, 10.154], [-2.328, 5.849, 10.148], [-2.339, 10.502, 10.112], [-7.002, 5.829, 10.158], [2.323, 5.829, 10.148], [-2.346, 1.182, 10.152], [-4.664, 4.671, 10.12], [-4.68, 9.316, 10.143], [-0.007, -0.002, 10.143], [-0.002, 4.668, 10.153], [0.005, 9.356, 10.134], [-4.652, 6.981, 11.359], [-4.69, 11.669, 11.294], [-0.017, 2.308, 11.33], [0.029, 7.021, 11.303], [-4.663, 2.36, 11.336], [-3.502, 4.776, 12.408], [-3.534, 9.398, 12.428], [-8.192, 4.578, 12.506], [1.16, 4.589, 12.494], [1.22, 9.335, 12.487], [-1.155, 4.733, 12.591], [-1.084, 9.368, 12.439], [-5.84, 4.61, 12.427], [-5.88, 9.244, 12.555], [3.514, 9.4, 12.492], [-2.298, 7.1, 12.484], [-2.325, 11.647, 12.362], [-7.002, 6.926, 12.463], [2.352, 6.983, 12.495], [-2.399, 2.42, 12.495], [-4.587, 7.144, 13.657], [-4.654, 11.513, 13.504], [-0.086, 2.386, 13.575], [0.055, 7.051, 13.547], [-4.735, 2.234, 13.681], [-2.303, 8.947, 14.813], [-2.733, 11.935, 14.961], [-6.264, 12.752, 14.97], [-8.952, 13.538, 15.134], [-1.059, 14.139, 15.068], [-3.983, 14.535, 15.094], [-6.906, 15.378, 14.966], [-0.222, 11.469, 15.836], [0.452, 16.338, 15.843], [-2.286, 16.978, 15.027], [-4.922, 18.016, 15.348], [1.68, 13.286, 14.867], [-0.27, 18.964, 15.199], [-2.843, 19.728, 14.919], [-6.438, 20.271, 15.034], [-0.555, 9.668, 17.631], [-1.657, 12.653, 17.596], [-4.334, 13.069, 17.381], [-7.104, 13.854, 17.393], [0.354, 14.485, 17.573], [-2.336, 15.366, 17.365], [-5.16, 15.914, 17.274], [-7.783, 16.624, 17.596], [2.346, 16.99, 17.541], [-0.687, 17.637, 17.658], [-3.292, 18.234, 17.474], [-6.258, 18.934, 17.51], [-3.263, 10.329, 17.4], [-6.194, 11.071, 17.416], [-4.303, 20.838, 17.142], [-2.227, 9.23, 19.857], [-3.16, 12.031, 19.857], [-5.961, 12.653, 19.857], [-8.762, 13.276, 19.857], [-1.293, 14.21, 19.857], [-4.094, 14.832, 19.857], [-6.895, 15.454, 19.857], [-0.359, 11.408, 19.857], [0.574, 16.388, 19.857], [-2.227, 17.011, 19.857], [-5.028, 17.633, 19.857], [1.508, 13.587, 19.857], [-0.359, 19.189, 19.857], [-3.16, 19.812, 19.857], [-5.961, 20.434, 19.857], [-0.67, 9.749, 22.17], [-1.604, 12.55, 22.17], [-4.405, 13.172, 22.17], [-7.206, 13.795, 22.17], [0.263, 14.728, 22.17], [-2.538, 15.351, 22.17], [-5.339, 15.973, 22.17], [-8.14, 16.596, 22.17], [2.131, 16.907, 22.17], [-0.67, 17.529, 22.17], [-3.472, 18.152, 22.17], [-6.272, 18.774, 22.17], [-3.472, 10.371, 22.17], [-6.272, 10.994, 22.17], [-4.405, 20.953, 22.17]]}, "run_times": ["search of a film's placings with PET-MAD (140 atoms): 144 s on 16 vCPUs (AMD EPYC).", "r²SCAN+rVV10 relaxation of a slab, 5 runs (60 to 140 atoms): 69 to 1,694 s each on 16 vCPUs (AMD EPYC, Intel Xeon)."]}